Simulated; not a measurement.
{"property": "formation energy and charge levels of a defect in a 2D semiconductor or insulator", "host": "monolayer WS₂ (2H) under 2% biaxial compression", "formula": "WS2", "defect": "an adatom of N", "symbol": "N_ad", "series": ["Adatoms on monolayer WS₂ under 2% biaxial compression, with what is put in changing", "N_ad in monolayer WS₂, with the biaxial strain changing"], "method": "Plane-wave PAW DFT in our DFT code, on a free-standing monolayer that repeats only in its plane, with no symmetry and no vibrations. r²SCAN+rVV10 made 96 rough relaxations in a cell of 48 sites at one k-point, from different sites, remade bonds, random moves and net spins, and from the lowest neutral shapes among 120 relaxations in a learned potential. The search had no starts from the learned potential PET-MAD. In 3,051 other cases its starts gave a neutral form over 0.1 eV (4% of a typical gap) below the other first starts' in 1.0%, and such a form of another defect in 2.4%. That test covered only neutral states. r²SCAN+rVV10 relaxed the lowest few at each charge in the main cell of 108 sites at Γ, and HSE06, which has no dispersion here, relaxed the lowest few of those, and each charge's shape at the next. r²SCAN+rVV10 also tried HSE06's lowest. rev-vdW-DF2 relaxed only r²SCAN+rVV10's lowest, or failing that HSE06's. Each of these three functionals has its own lattice, which is strained and held. Forces were brought under 0.025 eV/Å. The charges from −2 to +2 were tried. The screened hybrid is a single point on HSE06's structure. It is r²SCAN with a share of exact exchange that follows the sheet's calculated screening, from 7% at short range to 100% at long range. Spin–orbit coupling is only in the values that name it, which are single points with any moment along the normal. Each listed charge's lowest state in the main cell was tested by our DFT code's search for lower electronic states. A charged cell is corrected to a lone defect by our own form of the dielectric-slab correction (after Komsa and others, Phys. Rev. X 4, 031044), with r²SCAN+rVV10's static polarisabilities and the far atoms' potentials.", "lab_check_and_known_error": "This kind missed its lab check for levels, sites and ionisation energies, and passed it for the type of doping. The levels were measured by tunnelling in Mo and W dichalcogenides on substrates, while these sheets are free, and are themselves uncertain by 0.1 to 0.35 eV. With spin–orbit shifts added, HSE06's one-electron levels missed 21 measured depths by 0.30 eV on average (14% of the gap, against a mark of 10%), mostly by being shallower, and ordered 87% of clearly different pairs rightly. Its charge transition levels missed 12 by 0.29 eV (15%), the screened hybrid's by 0.27 (14%), and both ordered only 55% rightly. HSE06 had the measured type of doping in 24 of 26 cases, and the site, shape or spin in 10 of 14, some of them measured on thicker crystals, and two hosts' ionisation energies missed by 3% on average. Before doubtful measurements were set aside those were 25 of 29, 10 of 15 and, for three hosts, 6%. No formation energy was checked against a measurement. In r²SCAN+rVV10, and mostly in Mo and W dichalcogenides, a cell about twice as large moved formation energies and levels by 0.02 eV on average (under 1% of the mean energy or gap), though a shallow carrier's can move by 0.2. In that functional VASP repeated 49 formation energies to 0.02 eV on average (0.7% of their mean size), and 99 levels to under 0.01 eV (0.3% of the gap). In 59 cases from across this kind, a search with three times the starts found an HSE06 state that was over 0.1 eV lower (4% of a typical gap) at 10 of 195 charges, by up to 0.85 eV, though at none in a Mo or W dichalcogenide.", "definitions": "A defect counts as named while its guests stay near their sites and no other atom leaves its own by most of a bond. Other defects of the same atoms, such as swaps, weren't searched in full. Charge transition levels are thermodynamic, between the lowest shapes and spins found at each charge, and include the weakly screened energy of charging a sheet in vacuum. Of the band gaps, only the screened hybrid's and G₀W₀'s have that energy too, so a level just beyond another method's edge (a negative depth) can be inside a free sheet's gap. The screened hybrid's depths can be a few tenths of an eV too large, as its gap is mostly wider than G₀W₀'s and lacks spin–orbit coupling. A substrate or a dielectric would narrow the gap, and make donors and acceptors shallower. A carrier spreads over the cell if its mean weight on the outer half of the atoms is over 60% of that on all. A charge that is only such a carrier isn't counted, and a method that doesn't hold a charge has no value for its levels. A defect that is positive at mid-gap acts as a donor, and one that is negative as an acceptor, while a neutral one may still be a deep trap. There two charges are given where a level lies within 0.1 eV, and a neutral defect's spread carrier counts as given up. The screening length is 2π times the in-plane polarisability. One-electron levels are Kohn–Sham eigenvalues above that method's valence band, aligned by the far atoms with no charge correction. They're among the ten bands on either side of the last filled one, less those that spread over the cell. Without spin or spin–orbit coupling each holds two electrons. HSE06's solid reservoirs have r²SCAN+rVV10's cells, which are scaled to its own minimum unless they hold layers, chains or molecules. In a limit that is rich in one of the host's elements, the monolayer sets the other's, and no further compound is considered. A method in which the monolayer is unstable against its elements has no such limits. Heights count from the bent sheet, and nearest atoms are in Å from the defect's middle, with z along the normal. Moments are Hirshfeld's. A small v is a vacancy.", "notes": ["In HSE06 and r²SCAN+rVV10 neutral N_ad is metastable, since the same atoms are lower as another defect, which is described at the end. No barrier between them was calculated, and no other neutral value is of that form.", "N_ad(+1) is counted, in r²SCAN+rVV10 and the runs that start from it, with a net spin of 2 μB and another shape. There: One N lies 1.52 Å beyond the sheet's outer plane of atoms, in line with a site of S along the normal, with 1 S at 1.56 Å.", "N_ad(+1) has another spin within 0.05 eV in HSE06, so its spin is undecided.", "In r²SCAN+rVV10 the level to the charge +2 lies well inside the valence band, and isn't listed.", "At the charge -2, r²SCAN+rVV10 didn't hold a further electron at the defect.", "In the screened hybrid the charge +1 is stable over less than 0.15 eV, which is within the method's error."], "host_values": {"lattice_constants_Å": {"HSE06": [3.096], "r²SCAN+rVV10": [3.107], "rev-vdW-DF2": [3.11]}, "bonds_in_HSE06_Å": {"W–S": [2.39]}, "band_gap_eV": {"HSE06": 2.55, "screened hybrid": 3.12, "r²SCAN+rVV10": 2.11, "rev-vdW-DF2": 1.87, "r²SCAN+rVV10 with spin–orbit coupling": 1.76}, "valence_band_from_the_vacuum_eV": {"HSE06": -6.03, "screened hybrid": -6.36, "r²SCAN+rVV10": -5.87, "rev-vdW-DF2": -5.84, "r²SCAN+rVV10 with spin–orbit coupling": -5.65}, "static_screening_length_in_r²SCAN+rVV10_Å": 36.9, "formation_energy_eV_per_formula_unit": {"HSE06": -2.7, "r²SCAN+rVV10": -2.5, "rev-vdW-DF2": -2.45}}, "formation_energy_when_neutral_eV": {"caution": "Some of these results are doubtful; see the notes after them.", "from N₂ gas": {"HSE06": 4.27, "r²SCAN+rVV10": 3.89, "rev-vdW-DF2": 3.91}, "notes_on_the_results": {"caution": ["At the charge 0 the same atoms were 2.0 eV lower as another defect, in HSE06, which isn't counted."]}}, "energy_released_as_the_free_neutral_atom_joins_the_sheet_eV": {"HSE06": 0.63, "r²SCAN+rVV10": 0.9, "rev-vdW-DF2": 1.25}, "charge_with_the_Fermi_level_at_mid_gap": {"HSE06": "0", "screened hybrid": "0", "r²SCAN+rVV10": "0", "rev-vdW-DF2": "0"}, "charges_stable_within_the_gap": {"HSE06": [0, -1], "screened hybrid": [1, 0, -1]}, "charge_transition_levels": [{"transition": "(+1/0)", "caution": "Some of these results are doubtful; see the notes after them.", "from_the_vacuum_eV": {"HSE06": -6.08, "screened hybrid": -6.22, "r²SCAN+rVV10": -6.07, "rev-vdW-DF2": -6.04, "r²SCAN+rVV10 with spin–orbit coupling": -5.99}, "above_the_valence_band_eV": {"HSE06": -0.04, "screened hybrid": 0.14, "r²SCAN+rVV10": -0.21, "rev-vdW-DF2": -0.2, "r²SCAN+rVV10 with spin–orbit coupling": -0.34}, "below_the_conduction_band_eV": {"HSE06": 2.6, "screened hybrid": 2.98, "r²SCAN+rVV10": 2.31, "rev-vdW-DF2": 2.07, "r²SCAN+rVV10 with spin–orbit coupling": 2.1}, "notes_on_the_results": {"caution": ["At the charge +1, r²SCAN+rVV10 has another shape or spin than HSE06, and rev-vdW-DF2 starts from that. At the charge +1 the same atoms were 1.5 eV lower as another defect, in r²SCAN+rVV10's rough search, which isn't counted. At the charge 0 the same atoms were 2.0 eV lower as another defect, in HSE06, which isn't counted."]}}, {"transition": "(0/-1)", "caution": "Some of these results are doubtful; see the notes after them.", "from_the_vacuum_eV": {"HSE06": -4.46, "screened hybrid": -4.53, "r²SCAN+rVV10": -4.58, "rev-vdW-DF2": -4.77, "r²SCAN+rVV10 with spin–orbit coupling": -4.58}, "above_the_valence_band_eV": {"HSE06": 1.57, "screened hybrid": 1.83, "r²SCAN+rVV10": 1.29, "rev-vdW-DF2": 1.07, "r²SCAN+rVV10 with spin–orbit coupling": 1.07}, "below_the_conduction_band_eV": {"HSE06": 0.98, "screened hybrid": 1.29, "r²SCAN+rVV10": 0.82, "rev-vdW-DF2": 0.8, "r²SCAN+rVV10 with spin–orbit coupling": 0.69}, "notes_on_the_results": {"caution": ["At the charge 0 the same atoms were 2.0 eV lower as another defect, in HSE06, which isn't counted."]}}], "agreement_of_the_methods": "HSE06, r²SCAN+rVV10 and rev-vdW-DF2 agree on the sign of the formation energy from the elements, and span 0.38 eV, or 9% of the largest. HSE06, screened hybrid, r²SCAN+rVV10 and rev-vdW-DF2 agree on its charge at mid-gap. From the vacuum, the 4 functionals' (+1/0) levels span 0.18 eV, or 7% of HSE06's gap. From the vacuum, the 4 functionals' (0/-1) levels span 0.31 eV, or 12% of HSE06's gap.", "states": [{"charge": 1, "method": "HSE06", "net_spin_μB": 0, "structure": "One N lies 0.01 Å beyond the sheet's outer plane of atoms, with 1 S at 1.56 Å and 2 W at 2.02 and 2.33 Å. Of the host's atoms, these have drawn apart: S–W from 2.39 to 3.12 Å.", "Bader_charges_e": ["N -1.40"], "one_electron_levels_in_the_gap_eV": {"HSE06": ["1.35: empty, 49% on S, 33% on W, 18% on N", "2.33: empty, 54% on W, 45% on S", "2.37: empty, 51% on W, 48% on S"], "r²SCAN+rVV10 with spin–orbit coupling": ["0.05: empty", "0.42: empty"]}, "charge_correction_eV": 0.82, "nearest_atoms": ["N 0.00 0.00 1.70", "S 0.84 1.28 2.01", "W 0.50 -1.20 0.16", "W -0.99 1.55 0.27", "S -1.10 -2.20 1.65", "S -2.63 0.62 1.73", "S 2.10 -2.07 1.68", "S 0.57 0.67 -1.31", "W 2.20 1.63 0.13", "W -2.58 -1.17 0.10", "S -1.03 3.44 1.74"], "next_states_found": [{"higher_by_eV": {"HSE06": 0.03}, "net_spin_μB": 2, "structure": "One N lies 1.53 Å beyond the sheet's outer plane of atoms, in line with a site of S along the normal, with 1 S at 1.57 Å."}]}, {"charge": 0, "method": "HSE06", "net_spin_μB": 1, "structure": "One N lies 1.50 Å beyond the sheet's outer plane of atoms, in line with a site of S along the normal, with 1 S at 1.54 Å.", "largest_moments_μB": ["N 0.68", "W 0.16", "S 0.08"], "Bader_charges_e": ["N -1.04"], "one_electron_levels_in_the_gap_eV": {"HSE06": ["0.14: down, filled, 47% on W, 28% on S, 25% on N", "1.63: down, empty, 43% on N, 31% on W, 26% on S"], "r²SCAN+rVV10 with spin–orbit coupling": ["0.08: filled", "0.82: empty"]}, "nearest_atoms": ["N 0.00 0.00 3.07", "S 0.09 -0.06 1.53", "S -3.03 -0.04 1.58", "S -1.48 2.65 1.58", "S -1.48 -2.72 1.58", "S 1.61 2.64 1.58", "S 1.61 -2.72 1.57", "S 3.16 -0.03 1.57", "W -1.50 0.87 0.00", "W 1.63 0.88 -0.02", "W 0.06 -1.86 -0.02"], "next_states_found": [{"higher_by_eV": {"HSE06": 0.37}, "net_spin_μB": 1, "structure": "One N lies 1.56 Å from the sheet's middle plane, with 1 S at 1.58 Å and 2 W at 2.13 Å. Of the host's atoms, these have drawn apart: S–W from 2.39 to 3.05 Å and S–W from 2.39 to 3.06 Å."}]}, {"charge": -1, "method": "HSE06", "net_spin_μB": 0, "structure": "One N lies 1.49 Å beyond the sheet's outer plane of atoms, in line with a site of S along the normal, with 1 S at 1.48 Å.", "Bader_charges_e": ["N -1.39"], "one_electron_levels_in_the_gap_eV": {"HSE06": ["0.75 (×2): filled, 41% on N, 32% on W, 27% on S"], "r²SCAN+rVV10 with spin–orbit coupling": ["0.62 (×4): filled"]}, "charge_correction_eV": 0.94, "nearest_atoms": ["N 0.00 0.00 3.04", "S 0.00 0.00 1.56", "S 1.54 2.66 1.56", "S 3.07 0.00 1.56", "S -3.07 0.00 1.56", "S -1.54 2.66 1.56", "S 1.53 -2.66 1.56", "S -1.53 -2.66 1.56", "W 1.56 0.90 -0.05", "W -1.56 0.90 -0.05", "W 0.00 -1.80 -0.05"]}], "lowest_neutral_shapes_of_the_search": [{"method": "r²SCAN+rVV10, roughly, in the small cell", "above_the_lowest_eV": 0.0, "net_spin_μB": 1, "structure": "One N lies 1.50 Å beyond the sheet's outer plane of atoms, in line with a site of S along the normal, with 1 S at 1.54 Å."}, {"method": "r²SCAN+rVV10, roughly, in the small cell", "above_the_lowest_eV": 0.37, "net_spin_μB": 1, "structure": "One N lies 1.55 Å from the sheet's middle plane, with 1 S at 1.59 Å and 2 W at 2.15 Å. Of the host's atoms, these have drawn apart: S–W from 2.39 to 3.08 Å (×2)."}, {"method": "r²SCAN+rVV10, roughly, in the small cell", "above_the_lowest_eV": 0.77, "net_spin_μB": 1, "structure": "One N lies 0.46 Å beyond the sheet's outer plane of atoms, with 1 S at 1.59 Å and 1 W at 2.15 Å. Of the host's atoms, these have drawn apart: S–W from 2.39 to 3.06 Å."}, {"method": "r²SCAN+rVV10, roughly, in the small cell", "above_the_lowest_eV": 1.3, "net_spin_μB": 1, "structure": "One N lies 0.85 Å beyond the sheet's outer plane of atoms, with 1 S at 1.55 Å and 1 W at 2.43 Å."}], "the_same_neutral_atoms_as_another_defect": {"lower_by_eV": {"HSE06": 2.02, "r²SCAN+rVV10": 1.99}, "method": "HSE06", "net_spin_μB": 1, "structure": "One S lies 1.23 Å outwards from a site of S, with 1 N at 1.67 Å. From it, that site's other neighbours are 3 W at 3.31 and 3.35 (×2) Å. One N lies 0.43 Å inwards from a site of S, with 1 S at 1.67 Å and 3 W at 2.10 (×2) and 2.13 Å."}, "run_times": ["r²SCAN+rVV10 single point in our DFT code (48 atoms): 15 s on 4 vCPUs (AMD EPYC).", "r²SCAN+rVV10 rough relaxations of the search, up to eight in turn, in our DFT code, 14 runs (49 atoms): 134 to 1,666 s each on 4 vCPUs (AMD EPYC 9755).", "relaxations with a learned potential, and not DFT (49 atoms): 3 s on one shared H100.", "r²SCAN+rVV10 single point in our DFT code, 5 runs (108 to 109 atoms): 55 to 173 s each on 16 vCPUs (AMD EPYC 9755, Intel Xeon).", "r²SCAN+rVV10 relaxation in our DFT code, 12 runs (109 atoms): 75 to 464 s each on 16 vCPUs (AMD EPYC 9755, Intel Xeon 6975P-C, Intel Xeon Platinum 8488C).", "HSE06 single point in our DFT code (108 atoms): 150 s on 16 vCPUs (AMD EPYC).", "HSE06 relaxation in our DFT code, 6 runs (109 atoms): 13 to 50 s each on one H100.", "r²SCAN+rVV10 search for a lower electronic state in our DFT code, 5 runs (109 atoms): 374 to 643 s each on 16 vCPUs (AMD EPYC 9755).", "HSE06 search for a lower electronic state in our DFT code, 5 runs (109 atoms): 38 to 74 s each on one H100.", "screened hybrid single point in our DFT code (108 atoms): 30 s on one H100.", "screened hybrid single point with a search for a lower electronic state in our DFT code, 3 runs (109 atoms): 42 to 127 s each on one H100.", "rev-vdW-DF2 single point in our DFT code (108 atoms): 76 s on 16 vCPUs (Intel Xeon).", "rev-vdW-DF2 relaxation with a search for a lower electronic state in our DFT code, 3 runs (109 atoms): 112 to 332 s each on 16 vCPUs (AMD EPYC 9755).", "r²SCAN+rVV10 spin–orbit single point in our DFT code (108 atoms): 12 s on one H100.", "r²SCAN+rVV10 spin–orbit single point with a search for a lower electronic state in our DFT code, 3 runs (109 atoms): 18 to 175 s each on one H100."]}